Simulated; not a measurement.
{"formula": "TiSb2", "space_group": "I4/mcm", "property": "Raman spectrum", "method": {"name": "harmonic modes at Γ, from force constants by perturbation theory in r²SCAN", "program": "The DFT code, with our own scripts for the modes and their symmetries", "known_error": "In our tests on 8 metals, half of 23 measured Raman lines were met within 2.1%, but three were 13 to 15% off."}, "notes": ["Only a few kinds of bond are examined in naming a mode's motion, so it may also stretch others.", "The lines' areas aren't calculated.", "The k-points can move a metal's low modes far: in our tests a denser mesh raised one by half in one metal, and made a large imaginary one real in another.", "The values leave out spin–orbit coupling."], "caution": "Some of these results are doubtful; see the notes after them.", "values": {"lines_allowed_by_symmetry": 5, "strongest_line_cm-1": null, "strongest_line_percent_of_area": null, "strongest_line_efficiency_1e-9_per_cm_per_sr": null, "total_efficiency_1e-9_per_cm_per_sr": null, "lines": [{"frequency_cm-1": 82, "symmetry": "Eg", "kinetic_energy_and_motion": "Sb 94%; stretches Sb–Sb"}, {"frequency_cm-1": 128, "symmetry": "B1g", "kinetic_energy_and_motion": "Sb 100%"}, {"frequency_cm-1": 173, "symmetry": "A1g", "kinetic_energy_and_motion": "Sb 100%; stretches Sb–Sb"}, {"frequency_cm-1": 179, "symmetry": "B2g", "kinetic_energy_and_motion": "Sb 100%; stretches Sb–Sb"}, {"frequency_cm-1": 253, "symmetry": "Eg", "kinetic_energy_and_motion": "Ti 94%; stretches Ti–Sb"}], "optical_modes_by_where_symmetry_allows_them": {"Raman": "A1g + B1g + B2g + 2Eg", "infrared": "A2u + 2Eu", "neither Raman nor infrared": "2A2g + B1u"}}, "structure": {"cell": {"a": 6.695, "c": 5.804}, "sites": [["Ti", "4a", 0, 0, 0.25], ["Sb", "8h", 0.1518, 0.6518, 0]], "relaxed_in": "r²SCAN", "starting_structure": "a measured one from the Crystallography Open Database"}, "ground_state": {"method": "r²SCAN", "program": "dft", "energy_above_hull_meV_per_atom": 0, "magnetic_order": "none"}, "notes_on_the_results": {"notes": ["In r²SCAN the crystal has no gap, so any laser would be in resonance.", "A separate calculation of its harmonic spectrum, by frozen waves, found no imaginary mode at its own wavevectors.", "The remaining notes are on the crystal's structure and ground state.", "Learned potentials relaxed some other structures of this formula and put them higher, and DFT didn't calculate them, so one may still be lower."]}, "run_times": {"this_property": ["r²SCAN DFPT Γ-point phonons with their ground state (6 atoms, 9×9×9 k-mesh): 4.2 min on 16 vCPUs (AMD EPYC)."]}}